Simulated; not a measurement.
{"formula": "Ba2Mg3Ag", "space_group": "R-3m", "property": "relaxed structure and formation energy", "method": {"name": "r²SCAN", "program": "dft", "known_error": "On alloys and other crystals with few anions or none in our tests, it missed measured formation enthalpies by 0.05 eV per atom and volumes by 1.5% on average. Its competing phases and elements may have used any of our builds. Put on one zero, their energies agreed within 0.13 meV per atom in nine of ten, but about one magnetic run in fifty ended in another state."}, "notes": ["A learned potential took the relaxation's first steps, and DFT finished it. No distortion of lower symmetry was looked for, except any that an order of spins or orbitals brings, so the crystal may be unstable against one.", "The hull is built from a list of measured and predicted phases of these elements, in the same method. Most of those were relaxed by a learned potential and then loosely by DFT, which in a few left the potential's cell as it was.", "In our tests the cohesive energies of 22 transition metals missed by 0.4 eV per atom on average, and a compound carries its elements' errors in proportion.", "The states at the Fermi level are averaged over about 0.1 eV.", "The formation energy is relative to bcc Ba, hcp Mg and fcc Ag.", "Our list of phases has no other structure of this formula, so none was compared."], "structure": {"cell": {"a": 6.361, "c": 16.291}, "sites": [["Ba", "6c", 0, 0, 0.3729], ["Mg", "9d", 0.5, 0, 0.5], ["Ag", "3a", 0, 0, 0]], "relaxed_in": "r²SCAN", "before_relaxation": {"source": "a calculated one from the Alexandria database", "space_group": "R-3m", "cell": {"a": 6.441, "c": 16.035}, "sites": [["Ba", "6c", 0, 0, 0.3741], ["Mg", "9d", 0.5, 0, 0.5], ["Ag", "3a", 0, 0, 0]]}}, "values": {"formation_energy_eV_per_atom": -0.092, "energy_above_hull_meV_per_atom": 64, "cohesive_energy_eV_per_atom": 2.1, "band_gap_eV": 0.0, "states_at_fermi_level_per_eV_per_atom": 0.93, "unenhanced_sommerfeld_coefficient_mJ_per_K2_per_mol_of_atoms": 2.19, "density_g_per_cm3": 3.97, "volume_Å3_per_atom": 31.72, "magnetic_order": "none", "dimensions_of_bonding": 3, "is_polar": false, "nearest_neighbours_Å": {"Mg–Mg": 3.18, "Mg–Ag": 3.28, "Ba–Ag": 3.73}, "neighbours": {"Ba": "3 Ag at 3.73 Å, 9 Mg (6 at 3.80 and 3 at 3.83 Å) and 4 Ba (3 at 3.89 and 1 at 4.14 Å)", "Mg": "4 Mg at 3.18 Å, 2 Ag at 3.28 Å and 6 Ba (4 at 3.80 and 2 at 3.83 Å) [icosahedron]", "Ag": "6 Mg at 3.28 Å and 6 Ba at 3.73 Å [icosahedron]"}, "lowest_mixture_of_other_formulas": [{"formula": "BaMg2", "space_group": "P6_3/mmc", "share_of_atoms": 0.5, "formation_energy_eV_per_atom": -0.097, "structure_is_from": "the Materials Project"}, {"formula": "BaMg2Ag", "space_group": "Cmcm", "share_of_atoms": 0.333, "formation_energy_eV_per_atom": -0.19, "structure_is_from": "Alexandria"}, {"formula": "BaAg", "space_group": "Pnma", "share_of_atoms": 0.167, "formation_energy_eV_per_atom": -0.267, "structure_is_from": "the Materials Project"}], "energy_above_that_mixture_meV_per_atom": 64}, "notes_on_the_results": {"notes": ["No lower state came from starting with parallel or opposed spins."]}, "run_times": {"relaxation_and_ground_state": ["The learned potential PET-MAD, first guess at the structure, which DFT may not use (6 atoms): 12 s on 4 vCPUs (AMD EPYC).", "r²SCAN single point, 8 runs: from 8 s (6 atoms, 6×6×6 k-mesh, light settings) to 40 s (12 atoms, 108 k-points, spin-polarised, light settings) on 4 vCPUs (AMD EPYC), summing to 2.3 min.", "r²SCAN single point, 2 runs (12 atoms, 108 k-points, spin-polarised, light settings): 13 to 15 s each on 16 vCPUs (AMD EPYC).", "r²SCAN relaxation (6 atoms, 6×6×6 k-mesh, 3 steps): 14 s on 4 vCPUs (AMD EPYC).", "r²SCAN relaxation (6 atoms, 8×8×8 k-mesh, 5 steps): 9 s on 16 vCPUs (AMD EPYC).", "r²SCAN single point with band energies (6 atoms, 6×6×6 k-mesh, bands at 162 k-points): 15 s on 4 vCPUs (AMD EPYC).", "Together these used 22 vCPU-minutes."]}}